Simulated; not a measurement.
{"formula": "Ca2PdIn", "space_group": "R3m", "property": "relaxed structure and formation energy", "method": {"name": "r²SCAN+rVV10", "program": "dft"}, "notes": ["The hull is built from a list of measured and predicted phases of these elements, in the same method. Most of those were relaxed by a learned potential and then loosely by DFT, which in a few left the potential's cell as it was.", "In our tests the cohesive energies of 22 transition metals missed by 0.4 eV per atom on average, and a compound carries its elements' errors in proportion.", "The states at the Fermi level are averaged over about 0.1 eV.", "A label such as Ca1 counts that element's sites, in the structure's order.", "Our list of phases has no other structure of this formula, so none was compared."], "caution": "Some of these results are doubtful; see the notes after them.", "values": {"formation_energy_eV_per_atom": -0.485, "energy_above_hull_meV_per_atom": 166, "cohesive_energy_eV_per_atom": 3.37, "band_gap_eV": 0.0, "states_at_fermi_level_per_eV_per_atom": 0.68, "unenhanced_sommerfeld_coefficient_mJ_per_K2_per_mol_of_atoms": 1.61, "density_g_per_cm3": 4.83, "volume_Å3_per_atom": 25.89, "magnetic_order": "none", "dimensions_of_bonding": 3, "is_polar": true, "nearest_neighbours_Å": {"Pd–In": 2.78, "Ca–Pd": 3.13, "Ca–Ca": 3.23}, "neighbours": {"Ca1": "3 Pd at 3.13 Å, 4 In (3 at 3.18 and 1 at 3.61 Å) and 4 Ca (1 at 3.23 and 3 at 3.38 Å)", "Ca2": "4 Ca (1 at 3.23 and 3 at 3.38 Å), 3 In at 3.25 Å and 4 Pd (3 at 3.31 and 1 at 3.36 Å)", "Pd": "3 In at 2.78 Å and 7 Ca (3 at 3.13, 3 at 3.31 and 1 at 3.36 Å)", "In": "3 Pd at 2.78 Å and 7 Ca (3 at 3.18, 3 at 3.25 and 1 at 3.61 Å)"}, "lowest_mixture_of_other_formulas": [{"formula": "Ca2Pd2In", "space_group": "C2/c", "share_of_atoms": 0.417, "formation_energy_eV_per_atom": -0.749, "structure_is_from": "the Materials Project"}, {"formula": "Ca5Pd2In", "space_group": "I4/mcm", "share_of_atoms": 0.333, "formation_energy_eV_per_atom": -0.574, "structure_is_from": "Alexandria"}, {"formula": "CaIn", "space_group": "I4/mmm", "share_of_atoms": 0.25, "formation_energy_eV_per_atom": -0.589, "structure_is_from": "the Materials Project"}], "energy_above_that_mixture_meV_per_atom": 166}, "structure": {"cell": {"a": 4.814, "c": 15.476}, "sites": [["Ca", "3a", 0, 0, 0], ["Ca", "3a", 0, 0, 0.2086], ["Pd", "3a", 0, 0, 0.4257], ["In", "3a", 0, 0, 0.7665]], "relaxed_in": "r²SCAN+rVV10", "before_relaxation": {"source": "a guess, made by putting other elements into a known structure and scaling its cell", "space_group": "R3m", "cell": {"a": 4.378, "c": 22.959}, "sites": [["Ca", "3a", 0, 0, 0], ["Ca", "3a", 0, 0, 0.1717], ["Pd", "3a", 0, 0, 0.4191], ["In", "3a", 0, 0, 0.7523]]}}, "notes_on_the_results": {"notes": ["DFT reaches this structure both by itself and after a learned potential has taken the relaxation's first steps. No distortion of lower symmetry was looked for, except any that an order of spins or orbitals brings, so the crystal may be unstable against one.", "The crystal's relaxation moved far from the starting structure.", "The crystal's strongest bonds, judged by their lengths, formed layers before its relaxation, and now form a three-dimensional network. A bond that joins them, Ca–Pd, has shortened from 5.68 to 3.36 Å.", "The formation energy is relative to fcc Ca, fcc Pd (ferromagnetic in r²SCAN+rVV10, unlike the real metal; the moments lower that metal by about 10 meV per Pd atom) and fcc In.", "No moments survive from a start with parallel spins."], "on_the_method": {"known_error": "On compounds with a large volume per atom in our tests, it missed measured formation enthalpies by 0.06 eV per atom and volumes by 1.7% on average. Its competing phases and elements may have used any of our builds. Put on one zero, their energies agreed within 0.13 meV per atom in nine of ten, but about one magnetic run in fifty ended in another state."}}, "run_times": {"relaxation_and_ground_state": ["The learned potential PET-MAD, first guess at the structure, which DFT may not use (4 atoms): 9 s on 4 vCPUs (AMD EPYC).", "r²SCAN+rVV10 single point, 4 runs (4 atoms): from 8 s (432 k-points, light settings) to 14 s (81 k-points, spin-polarised) on 4 vCPUs (AMD EPYC), summing to 44 s.", "r²SCAN+rVV10 relaxation, 5 runs (4 atoms): from 15 s (196 k-points, spin-polarised, 2 steps) to 93 s (196 k-points, spin-polarised, 12 steps) on 4 vCPUs (AMD EPYC), summing to 3.0 min.", "r²SCAN+rVV10 relaxation (4 atoms, 2,646 k-points, 6 steps): 24 s on 16 vCPUs (AMD EPYC).", "r²SCAN+rVV10 single point with band energies (4 atoms, 448 k-points, bands at 208 k-points): 22 s on 4 vCPUs (AMD EPYC).", "Together these used 23 vCPU-minutes."]}}